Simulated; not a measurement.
{"material": "Fm-3m NbC(100) on I4/mmm TiAl₃(001)", "family": "joints between two conductors", "design": {"substrate": "TiAl3", "film": "NbC", "fit": 1}, "method": "One abrupt interface between two stoichiometric slabs in vacuum, at 0 K, with the film strained to the substrate. Indices are on the axes of each space group's standard setting. Each crystal was relaxed beforehand in r²SCAN+rVV10 in VASP. The learned potential PET-MAD ranked its faces and endings, and with D3 chose the arrangement, and but for magnetic metals and some other magnets set the film's thinning and inner displacements and each slab's far face, which DFT holds as they are. r²SCAN+rVV10 in our DFT code (PAW, 480 eV, dipole correction) relaxed up to 6 Å on each side of the interface, and the same atoms of each slab alone, for up to three pairs of endings. The values are those of the pair with the highest work of separation less the cost of its two cuts, which is the potential's less what the bare slabs gain in DFT.", "check_against_measurements": {"summary": "The works were compared with published values for 30 pairs. The 6 pairs of solid elements, whose values rest on estimated surface energies, were 0.27 J/m² off (root mean square), but the 24 of a metal on a carbide, nitride or boride, mostly measured as liquid drops and then raised by 28% (the median by which the solid metals' calculated surface energies exceed their liquids' measured surface tensions), were 1.3 J/m² too high on average, and their differences hardly beat predicting none (1.15 against 1.26 J/m²). The work functions of 41 faces, nearly all of elements, were 0.31 eV off, and 0.11 eV too low on average. Works between other compounds, and the distance, are unchecked. About a fifth of the library was added after this comparison: most of its magnets, ordered alloys and semimetals, every crystal of over 24 atoms, and those with Pr, Nd or a noble gas.", "properties": {"work of separation": {"bar": "missed, with an error in a change of 1.18 J/m², against a bar of 0.45 and 1.44 for predicting no change", "least_change_taken_as_resolved": "1.45 J/m²"}, "contact potential": {"bar": "missed, with an error in a change of 0.41 eV, against a bar of 0.30 and 0.82 for predicting no change", "least_change_taken_as_resolved": "0.45 eV"}}}, "warnings": ["Nothing tests how far the two crystals would react in time, or whether this interface could be grown. Other faces, endings or oxygen contents can give very different values."], "substrate": {"formula": "TiAl3", "space_group": "I4/mmm", "lattice_lengths_A": [3.816, 3.816, 8.548], "face": "(001)", "cells_in_the_ending": 1, "outer_planes_before_relaxing": "TiAl, Al₂ at 2.1 Å", "on_the_relaxed_bare_face": "each element's outermost atom lies at a depth of 0.0 Å for Al and 0.1 Å for Ti", "bare_work_function_eV": 4.33}, "film": {"formula": "NbC", "space_group": "Fm-3m", "lattice_lengths_A": [4.475, 4.475, 4.475], "face": "(100)", "cells_in_the_ending": 1, "outer_planes_before_relaxing": "NbC, NbC at 2.2 Å", "on_the_relaxed_bare_face": "each element's outermost atom lies at a depth of 0.0 Å for C and 0.2 Å for Nb", "note": "The lattice lengths are the unstrained crystal's, and the bare levels the strained film's.", "bare_work_function_eV": 3.68}, "fit": "13 cells of NbC(100) on 9 of TiAl₃(001), with [05-1] along [100], in 131.0 Å² and 264 atoms; the film is strained by +0.3% and +0.3% in the plane and +0.1% along its normal", "values": {"work_of_separation_J_per_m2": 2.84, "shortest_distance_across_A": 2.14, "contact_potential_eV": -0.65}, "standard_errors": {}, "definitions": {"work_of_separation_J_per_m2": "The energy to part the interface into two relaxed slabs, with the film still strained.", "shortest_distance_across_A": "The shortest distance between an atom of the substrate and one of the film.", "contact_potential_eV": "The film's work function less the substrate's, on the bare faces that join."}, "search": ["the learned potential PET-MAD, with D3's dispersion, relaxed 32 placings of 2 pairs of endings, and has a work of separation of 3.00 J/m² for this one", "TiAl₃ ends, before relaxing and in one cell of its face, in TiAl, Al₂ at 2.1 Å", "NbC ends, before relaxing and in one cell of its face, in NbC, NbC at 2.2 Å"], "other_endings": ["in the same DFT with TiAl₃ ending in Al₂, TiAl at 2.1 Å, which ranks 0.84 J/m² behind: contact potential −0.54 eV and work of separation 1.97 J/m², with a bare work function of 4.22 eV for TiAl₃ and C–Al nearest across (its joined cell's furthest atom, of Al, moved 0.40 Å)"], "bonding": "shortest distance across 2.14 Å (C–Al, the film's atom first); contacts within 1.17 times their covalent radii and 0.7 Å of both atoms' shortest: C–Al 6.1 per nm² at 2.14–2.21 Å, C–Ti 9.9 per nm² at 2.15–2.38 Å, Nb–Ti 3.1 per nm² at 2.68 Å, Nb–Al 3.8 per nm² at 2.79–3.17 Å", "structure": {"cell_A": [[11.447, 0.0, 0.0], [0.0, 11.447, 0.0], [0.0, 0.0, 38.4]], "symbols": "Al Al Ti Al Al Al Ti Al Al Al Ti Al Al Al Ti Al Al Al Ti Al Al Al Ti Al Al Al Ti Al Al Al Ti Al Al Al Ti Al Al Al Ti Al Al Al Ti Al Al Al Ti Al Al Al Ti Al Al Al Ti Al Al Al Ti Al Al Al Ti Al Al Al Ti Al Al Al Ti Al Al Al Ti Al Al Al Ti Al Al Al Ti Al Al Al Ti Al Al Al Ti Al Al Al Ti Al Al Al Ti Al Al Al Ti Al Al Al Ti Al Nb C Nb C Nb C Nb C Nb C Nb C Nb C Nb C Nb C Nb C Nb C Nb C Nb C Nb C Nb C Nb C Nb C Nb C Nb C Nb C Nb C Nb C Nb C Nb C Nb C Nb C Nb C Nb C Nb C Nb C Nb C Nb C Nb C Nb C Nb C Nb C Nb C Nb C Nb C Nb C Nb C Nb C Nb C Nb C Nb C Nb C Nb C Nb C Nb C Nb C Nb C Nb C Nb C Nb C Nb C Nb C Nb C Nb C Nb C Nb C Nb C Nb C Nb C Nb C Nb C Nb C Nb C Nb C Nb C Nb C Nb C Nb C Nb C Nb C Nb C Nb C Nb C Nb C", "substrate_atoms": 108, "positions_from_the_learned_potential_A": [[1.91, 3.82, 7.15], [3.82, 1.91, 7.15], [3.82, 3.81, 9.19], [1.91, 1.91, 9.25], [3.82, 1.91, 11.34], [1.91, 3.82, 11.34], [1.94, 1.87, 13.44], [3.86, 3.81, 13.4], [2.0, 3.73, 15.41], [3.93, 1.86, 15.55], [0.19, 0.44, 17.88], [2.2, 1.99, 17.49], [1.91, 7.63, 7.15], [3.82, 5.72, 7.15], [3.82, 7.63, 9.19], [1.91, 5.72, 9.25], [3.82, 5.72, 11.34], [1.91, 7.63, 11.34], [1.91, 5.72, 13.42], [3.82, 7.68, 13.4], [1.81, 7.72, 15.41], [3.9, 5.82, 15.41], [0.34, 3.96, 17.71], [1.9, 5.72, 16.92], [1.91, 0.0, 7.15], [3.82, 9.54, 7.15], [3.82, 11.45, 9.19], [1.91, 9.54, 9.25], [3.82, 9.54, 11.34], [1.91, 0.0, 11.34], [1.87, 9.57, 13.44], [3.84, 11.41, 13.48], [1.91, 11.45, 15.59], [3.78, 9.48, 15.59], [0.14, 7.29, 17.7], [1.62, 9.45, 17.49], [5.72, 3.82, 7.15], [7.63, 1.91, 7.15], [7.63, 3.81, 9.19], [5.72, 1.91, 9.25], [7.63, 1.91, 11.34], [5.72, 3.82, 11.34], [5.73, 1.87, 13.5], [7.59, 3.79, 13.48], [5.66, 3.85, 15.59], [7.49, 1.91, 15.75], [3.62, 11.01, 17.88], [5.29, 1.82, 18.06], [5.72, 7.63, 7.15], [7.63, 5.72, 7.15], [7.63, 7.63, 9.19], [5.72, 5.72, 9.25], [7.63, 5.72, 11.34], [5.72, 7.63, 11.34], [5.76, 5.76, 13.44], [7.67, 7.66, 13.48], [5.77, 7.75, 15.55], [7.63, 5.72, 15.59], [3.67, 4.16, 17.7], [5.64, 6.01, 17.48], [5.72, 0.0, 7.15], [7.63, 9.54, 7.15], [7.63, 11.45, 9.19], [5.72, 9.54, 9.25], [7.63, 9.54, 11.34], [5.72, 0.0, 11.34], [5.76, 9.54, 13.5], [7.63, 0.0, 13.57], [5.72, 11.31, 15.75], [7.76, 9.54, 15.74], [3.47, 7.48, 17.7], [5.8, 9.1, 18.06], [9.54, 3.82, 7.15], [0.0, 1.91, 7.15], [0.0, 3.81, 9.19], [9.54, 1.91, 9.25], [11.45, 1.91, 11.34], [9.54, 3.82, 11.34], [9.5, 1.9, 13.5], [11.44, 3.77, 13.4], [9.49, 3.69, 15.56], [0.04, 1.96, 15.59], [7.63, 11.44, 17.9], [9.45, 2.34, 18.06], [9.54, 7.63, 7.15], [0.0, 5.72, 7.15], [0.0, 7.63, 9.19], [9.54, 5.72, 9.25], [11.45, 5.72, 11.34], [9.54, 7.63, 11.34], [9.51, 5.69, 13.44], [11.4, 7.64, 13.4], [9.59, 7.59, 15.59], [11.36, 5.62, 15.41], [7.19, 4.0, 17.88], [9.62, 5.43, 17.49], [9.54, 0.0, 7.15], [0.0, 9.54, 7.15], [0.0, 11.45, 9.19], [9.54, 9.54, 9.25], [11.45, 9.54, 11.34], [9.54, 0.0, 11.34], [9.54, 9.58, 13.5], [11.42, 0.04, 13.48], [9.54, 0.13, 15.74], [11.32, 9.59, 15.56], [8.07, 7.44, 17.88], [9.97, 9.62, 18.06], [9.39, 2.63, 31.04], [9.83, 0.43, 31.25], [9.83, 0.43, 28.92], [9.39, 2.63, 28.97], [9.39, 2.63, 26.72], [9.83, 0.43, 26.72], [9.84, 0.43, 24.48], [9.39, 2.62, 24.52], [9.42, 2.67, 22.3], [9.83, 0.42, 22.3], [9.79, 0.36, 20.18], [9.42, 2.59, 20.13], [2.35, 3.51, 31.04], [2.79, 1.31, 31.25], [2.79, 1.31, 28.92], [2.35, 3.51, 28.97], [2.35, 3.51, 26.72], [2.79, 1.31, 26.72], [2.78, 1.32, 24.45], [2.34, 3.52, 24.42], [2.35, 3.56, 22.16], [2.78, 1.35, 22.24], [2.81, 1.36, 20.07], [2.31, 3.5, 19.46], [11.15, 5.28, 31.04], [0.15, 3.07, 31.25], [0.14, 3.07, 28.92], [11.15, 5.27, 28.97], [11.15, 5.27, 26.72], [0.15, 3.07, 26.72], [0.15, 3.1, 24.45], [11.15, 5.27, 24.42], [11.19, 5.27, 22.15], [0.17, 3.05, 22.25], [0.11, 2.92, 20.12], [11.14, 5.3, 19.48], [6.75, 4.39, 31.04], [7.19, 2.19, 31.25], [7.19, 2.19, 28.92], [6.75, 4.39, 28.97], [6.75, 4.39, 26.72], [7.19, 2.19, 26.72], [7.18, 2.21, 24.48], [6.75, 4.4, 24.47], [6.78, 4.43, 22.19], [7.19, 2.2, 22.3], [7.26, 2.16, 20.18], [6.82, 4.37, 19.95], [4.11, 6.16, 31.04], [4.55, 3.95, 31.25], [4.55, 3.95, 28.92], [4.11, 6.15, 28.97], [4.11, 6.16, 26.72], [4.55, 3.95, 26.72], [4.52, 3.97, 24.45], [4.09, 6.15, 24.41], [4.06, 6.17, 22.15], [4.56, 3.98, 22.25], [4.7, 3.92, 20.12], [4.11, 6.12, 19.46], [1.46, 7.92, 31.04], [1.91, 5.71, 31.25], [1.91, 5.71, 28.92], [1.46, 7.92, 28.97], [1.47, 7.92, 26.72], [1.91, 5.72, 26.72], [1.9, 5.72, 24.35], [1.46, 7.91, 24.42], [1.45, 7.88, 22.14], [1.9, 5.71, 22.05], [1.9, 5.72, 19.84], [1.49, 7.93, 19.47], [10.27, 9.68, 31.04], [10.71, 7.47, 31.25], [10.71, 7.48, 28.92], [10.27, 9.68, 28.97], [10.27, 9.68, 26.72], [10.71, 7.48, 26.72], [10.72, 7.47, 24.45], [10.26, 9.67, 24.52], [10.3, 9.65, 22.31], [10.68, 7.45, 22.25], [10.55, 7.52, 20.12], [10.22, 9.65, 20.13], [8.51, 7.04, 31.04], [8.95, 4.83, 31.25], [8.95, 4.83, 28.92], [8.51, 7.03, 28.97], [8.51, 7.04, 26.72], [8.95, 4.83, 26.72], [8.96, 4.84, 24.46], [8.5, 7.03, 24.47], [8.46, 7.0, 22.19], [8.98, 4.84, 22.24], [8.99, 4.8, 20.07], [8.42, 7.06, 19.95], [5.87, 8.8, 31.04], [6.31, 6.59, 31.25], [6.31, 6.6, 28.92], [5.87, 8.8, 28.97], [5.87, 8.8, 26.72], [6.31, 6.6, 26.72], [6.28, 6.6, 24.46], [5.85, 8.81, 24.52], [5.84, 8.77, 22.31], [6.27, 6.59, 22.23], [6.26, 6.64, 20.06], [5.83, 8.84, 20.13], [3.23, 10.56, 31.04], [3.67, 8.35, 31.25], [3.67, 8.36, 28.92], [3.23, 10.56, 28.97], [3.23, 10.56, 26.72], [3.67, 8.36, 26.72], [3.65, 8.34, 24.45], [3.21, 10.56, 24.47], [3.19, 10.6, 22.19], [3.63, 8.38, 22.25], [3.7, 8.52, 20.12], [3.25, 10.64, 19.96], [0.58, 0.87, 31.04], [1.03, 10.12, 31.25], [1.03, 10.12, 28.92], [0.58, 0.87, 28.97], [0.59, 0.87, 26.72], [1.03, 10.12, 26.72], [1.02, 10.11, 24.46], [0.59, 0.87, 24.47], [0.61, 0.83, 22.19], [1.02, 10.08, 22.24], [0.98, 10.07, 20.06], [0.55, 0.79, 19.95], [7.63, 11.44, 31.04], [8.07, 9.24, 31.25], [8.07, 9.24, 28.92], [7.63, 11.44, 28.97], [7.63, 11.44, 26.72], [8.07, 9.24, 26.72], [8.05, 9.22, 24.48], [7.62, 11.44, 24.49], [7.62, 11.44, 22.26], [8.05, 9.23, 22.3], [7.99, 9.28, 20.18], [7.62, 11.44, 20.02], [4.99, 1.75, 31.04], [5.43, 11.0, 31.25], [5.43, 11.0, 28.92], [4.99, 1.75, 28.97], [4.99, 1.75, 26.72], [5.43, 11.0, 26.72], [5.41, 11.01, 24.48], [4.99, 1.76, 24.52], [4.95, 1.78, 22.3], [5.41, 11.01, 22.3], [5.46, 11.08, 20.18], [5.03, 1.78, 20.13]], "relaxed_positions_A": [[1.91, 3.82, 7.15], [3.82, 1.91, 7.15], [3.82, 3.81, 9.19], [1.91, 1.91, 9.25], [3.82, 1.91, 11.34], [1.91, 3.82, 11.34], [1.93, 1.88, 13.45], [3.86, 3.8, 13.41], [1.98, 3.68, 15.39], [3.89, 1.85, 15.57], [0.16, 0.34, 17.91], [2.1, 2.0, 17.55], [1.91, 7.63, 7.15], [3.82, 5.72, 7.15], [3.82, 7.63, 9.19], [1.91, 5.72, 9.25], [3.82, 5.72, 11.34], [1.91, 7.63, 11.34], [1.91, 5.72, 13.46], [3.83, 7.67, 13.41], [1.84, 7.77, 15.39], [3.95, 5.79, 15.39], [0.33, 4.03, 17.75], [1.91, 5.72, 16.75], [1.91, 0.0, 7.15], [3.82, 9.54, 7.15], [3.82, 11.45, 9.19], [1.91, 9.54, 9.25], [3.82, 9.54, 11.34], [1.91, 0.0, 11.34], [1.89, 9.57, 13.45], [3.84, 11.42, 13.49], [1.91, 11.45, 15.61], [3.82, 9.5, 15.63], [0.21, 7.3, 17.75], [1.71, 9.44, 17.55], [5.72, 3.82, 7.15], [7.63, 1.91, 7.15], [7.63, 3.81, 9.19], [5.72, 1.91, 9.25], [7.63, 1.91, 11.34], [5.72, 3.82, 11.34], [5.73, 1.87, 13.52], [7.6, 3.79, 13.49], [5.68, 3.81, 15.63], [7.55, 1.91, 15.75], [3.66, 11.11, 17.91], [5.39, 1.86, 18.05], [5.72, 7.63, 7.15], [7.63, 5.72, 7.15], [7.63, 7.63, 9.19], [5.72, 5.72, 9.25], [7.63, 5.72, 11.34], [5.72, 7.63, 11.34], [5.76, 5.74, 13.45], [7.66, 7.65, 13.49], [5.78, 7.71, 15.57], [7.63, 5.72, 15.61], [3.6, 4.14, 17.75], [5.63, 5.92, 17.55], [5.72, 0.0, 7.15], [7.63, 9.54, 7.15], [7.63, 11.45, 9.19], [5.72, 9.54, 9.25], [7.63, 9.54, 11.34], [5.72, 0.0, 11.34], [5.76, 9.54, 13.52], [7.63, -0.0, 13.55], [5.72, 11.36, 15.76], [7.72, 9.54, 15.76], [3.49, 7.42, 17.75], [5.77, 9.21, 18.05], [9.54, 3.82, 7.15], [0.0, 1.91, 7.15], [0.0, 3.81, 9.19], [9.54, 1.91, 9.25], [11.45, 1.91, 11.34], [9.54, 3.82, 11.34], [9.51, 1.9, 13.52], [11.43, 3.77, 13.41], [9.48, 3.74, 15.57], [-0.0, 1.95, 15.63], [7.63, 11.45, 17.89], [9.49, 2.24, 18.05], [9.54, 7.63, 7.15], [0.0, 5.72, 7.15], [0.0, 7.63, 9.19], [9.54, 5.72, 9.25], [11.45, 5.72, 11.34], [9.54, 7.63, 11.34], [9.51, 5.7, 13.45], [11.41, 7.65, 13.41], [9.58, 7.63, 15.63], [11.31, 5.65, 15.39], [7.29, 3.98, 17.91], [9.63, 5.53, 17.54], [9.54, 0.0, 7.15], [0.0, 9.54, 7.15], [0.0, 11.45, 9.19], [9.54, 9.54, 9.25], [11.45, 9.54, 11.34], [9.54, 0.0, 11.34], [9.53, 9.57, 13.52], [11.42, 0.03, 13.49], [9.54, 0.09, 15.76], [11.37, 9.59, 15.57], [7.97, 7.47, 17.91], [9.87, 9.59, 18.05], [9.39, 2.64, 31.1], [9.83, 0.44, 31.31], [9.83, 0.44, 28.98], [9.39, 2.64, 29.04], [9.39, 2.64, 26.79], [9.83, 0.44, 26.79], [9.83, 0.45, 24.56], [9.4, 2.64, 24.58], [9.45, 2.67, 22.35], [9.84, 0.42, 22.37], [9.79, 0.38, 20.25], [9.44, 2.6, 20.16], [2.35, 3.52, 31.1], [2.79, 1.32, 31.31], [2.79, 1.32, 28.98], [2.35, 3.52, 29.04], [2.35, 3.52, 26.79], [2.79, 1.32, 26.79], [2.8, 1.33, 24.54], [2.35, 3.53, 24.53], [2.33, 3.55, 22.35], [2.79, 1.33, 22.32], [2.84, 1.37, 20.16], [2.13, 3.47, 19.2], [11.15, 5.28, 31.1], [0.15, 3.08, 31.31], [0.15, 3.08, 28.98], [11.15, 5.28, 29.04], [11.15, 5.28, 26.79], [0.15, 3.08, 26.79], [0.16, 3.09, 24.52], [11.16, 5.28, 24.53], [11.18, 5.3, 22.35], [0.18, 3.07, 22.31], [0.15, 2.9, 20.17], [11.11, 5.5, 19.2], [6.75, 4.4, 31.1], [7.19, 2.2, 31.31], [7.19, 2.2, 28.98], [6.75, 4.4, 29.04], [6.75, 4.4, 26.79], [7.19, 2.2, 26.79], [7.18, 2.2, 24.56], [6.76, 4.4, 24.56], [6.79, 4.42, 22.31], [7.21, 2.21, 22.37], [7.26, 2.16, 20.25], [6.86, 4.36, 20.03], [4.11, 6.16, 31.1], [4.55, 3.96, 31.31], [4.55, 3.96, 28.98], [4.11, 6.16, 29.04], [4.11, 6.16, 26.79], [4.55, 3.96, 26.79], [4.54, 3.97, 24.52], [4.1, 6.17, 24.53], [4.09, 6.15, 22.35], [4.56, 3.99, 22.31], [4.74, 3.96, 20.17], [4.16, 5.94, 19.2], [1.47, 7.93, 31.1], [1.91, 5.72, 31.31], [1.91, 5.72, 28.98], [1.47, 7.92, 29.04], [1.47, 7.92, 26.79], [1.91, 5.72, 26.79], [1.91, 5.72, 24.47], [1.47, 7.92, 24.53], [1.48, 7.9, 22.35], [1.91, 5.72, 22.13], [1.91, 5.72, 19.91], [1.69, 7.97, 19.2], [10.27, 9.69, 31.1], [10.71, 7.48, 31.31], [10.71, 7.48, 28.98], [10.27, 9.68, 29.04], [10.27, 9.69, 26.79], [10.71, 7.48, 26.79], [10.72, 7.47, 24.52], [10.27, 9.68, 24.58], [10.3, 9.63, 22.35], [10.7, 7.46, 22.31], [10.53, 7.48, 20.17], [10.23, 9.63, 20.16], [8.51, 7.04, 31.1], [8.95, 4.84, 31.31], [8.95, 4.84, 28.98], [8.51, 7.04, 29.04], [8.51, 7.04, 26.79], [8.95, 4.84, 26.79], [8.96, 4.84, 24.54], [8.51, 7.05, 24.56], [8.48, 7.02, 22.31], [8.96, 4.84, 22.32], [9.0, 4.79, 20.16], [8.41, 7.08, 20.03], [5.87, 8.81, 31.1], [6.31, 6.6, 31.31], [6.31, 6.6, 28.98], [5.87, 8.8, 29.04], [5.87, 8.81, 26.79], [6.31, 6.6, 26.79], [6.3, 6.61, 24.54], [5.87, 8.81, 24.58], [5.82, 8.78, 22.35], [6.3, 6.61, 22.32], [6.26, 6.66, 20.16], [5.82, 8.85, 20.16], [3.23, 10.57, 31.1], [3.67, 8.36, 31.31], [3.67, 8.36, 28.98], [3.23, 10.56, 29.04], [3.23, 10.57, 26.79], [3.67, 8.36, 26.79], [3.66, 8.36, 24.52], [3.23, 10.57, 24.56], [3.21, 10.6, 22.31], [3.64, 8.38, 22.31], [3.67, 8.55, 20.17], [3.27, 10.67, 20.03], [0.59, 0.88, 31.1], [1.03, 10.12, 31.31], [1.03, 10.13, 28.98], [0.59, 0.88, 29.04], [0.59, 0.88, 26.79], [1.03, 10.13, 26.79], [1.02, 10.12, 24.54], [0.59, 0.87, 24.56], [0.61, 0.85, 22.31], [1.02, 10.12, 22.32], [0.97, 10.08, 20.16], [0.55, 0.78, 20.03], [7.63, 11.45, 31.1], [8.07, 9.24, 31.31], [8.07, 9.25, 28.98], [7.63, 11.45, 29.04], [7.63, 11.45, 26.79], [8.07, 9.25, 26.79], [8.08, 9.25, 24.56], [7.63, 11.45, 24.59], [7.63, 11.45, 22.37], [8.05, 9.24, 22.37], [8.01, 9.29, 20.25], [7.63, 11.45, 20.05], [4.99, 1.76, 31.1], [5.43, 11.0, 31.31], [5.43, 11.01, 28.98], [4.99, 1.76, 29.04], [4.99, 1.76, 26.79], [5.43, 11.01, 26.79], [5.43, 11.0, 24.56], [4.99, 1.77, 24.58], [4.96, 1.81, 22.35], [5.42, 11.03, 22.37], [5.48, 11.07, 20.25], [5.04, 1.81, 20.16]], "largest_force_eV_per_A": 0.075}, "run_times": ["structure search with the learned potential PET-MAD and D3 (264 atoms): 456 s on 16 vCPUs (AMD EPYC).", "r²SCAN+rVV10 relaxation of a slab in our DFT code, 5 runs (108 to 264 atoms): 47 to 2,106 s each on 16 vCPUs (AMD EPYC, Intel Xeon).", "r²SCAN+rVV10 single point of a slab in our DFT code, 2 runs (264 atoms): 332 to 466 s each on 60 vCPUs (AMD EPYC).", "r²SCAN+rVV10 single point of a slab in our DFT code, 3 runs (108 to 156 atoms): 130 to 145 s each on 16 vCPUs (Intel Xeon)."]}